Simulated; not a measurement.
{"formula": "Ba3Sn2P4", "space_group": "C2/c", "property": "orbital make-up of the electronic states", "method": {"name": "r²SCAN+rVV10, with Löwdin's projections of the states", "program": "our DFT code", "known_error": "In our tests on 61 crystals, our DFT code and VASP agreed within 0.05 eV on a centre and 1 point on a share nine times in ten, but another choice of orbitals often changes a share by 10 to 60% of itself, and typically moves a centre by 0.1 eV, or by 0.3 for an early metal's d and 0.7 for a metal's p."}, "notes": ["Our DFT code projects the states on free atoms' orbitals, made orthogonal by Löwdin's method, and our own script averages over energy, so counts and shares are approximate.", "A shell's centre is the mean energy of the middle 80% of its filled states, over all its element's atoms, and its marks are the means around their 10% and 90% points. Its count includes its share of the bonds, so a formally empty shell has one too.", "Energies are from the valence-band top, and states are counted down to −17 eV. A shell may have gaps between its marks, so its centre is a mean and needn't be a level. Weight in a distant band can pull a mark far out, and the centre too.", "The shares of the highest filled and the lowest empty state are means over any states that are degenerate with them. Those within 0.3 eV can differ, since a flatter band nearby can outweigh that state.", "The rest of the states lies in shells that aren't named, such as most elements' outer s, or in no orbital, as between the atoms. Most metals' empty p shells aren't projected on, so their neighbours' counts and shares take in part of that weight.", "The empty d shell of Ba is projected on for the shares, and not for the counts.", "The d shell of Ba is wide enough to take in part of the neighbours' states, so its weight in the filled states can be too high.", "These states are calculated without spin–orbit coupling, which would split Ba 5p and Sn 5p."], "caution": "The crystal's structure or ground state is in some doubt; see the notes after the results.", "values": {"filled_shells": {"Ba 5p": {"electrons_per_atom": 6.0, "centre_eV": -13.32, "lower_mark_eV": -13.6, "upper_mark_eV": -12.6}, "Sn 5s": {"electrons_per_atom": 1.3, "centre_eV": -8.19, "lower_mark_eV": -11.2, "upper_mark_eV": -4.2}, "Sn 5p": {"electrons_per_atom": 2.5, "centre_eV": null, "lower_mark_eV": null, "upper_mark_eV": -1.5}, "P 3p": {"electrons_per_atom": 4.4, "centre_eV": -1.87, "lower_mark_eV": -4.8, "upper_mark_eV": -0.7}}, "shares_within_0.3_eV_of_the_valence_band_top_percent": {"P 3p": 69, "Sn 5p": 13, "Ba 5d": 9, "Sn 5s": 3, "the rest": 6}, "shares_within_0.3_eV_of_the_conduction_band_bottom_percent": {"P 3p": 37, "Sn 5s": 18, "Ba 5d": 17, "Sn 5p": 16, "the rest": 12}, "shares_of_the_highest_filled_state_percent": {"P 3p": 72, "Sn 5p": 16, "Ba 5d": 5, "Sn 5s": 2, "the rest": 5}, "shares_of_the_lowest_empty_state_percent": {"P 3p": 34, "Sn 5s": 21, "Ba 5d": 19, "Sn 5p": 13, "the rest": 13}}, "structure": {"cell": {"a": 15.941, "b": 8.82, "c": 8.134, "beta": 91.07}, "sites": [["Ba", "4e", 0, 0.0179, 0.25], ["Ba", "8f", 0.1284, 0.4047, 0.8824], ["Sn", "8f", 0.1827, 0.1434, 0.5131], ["P", "8f", 0.0473, 0.2745, 0.5129], ["P", "8f", 0.2186, 0.0754, 0.8223]], "relaxed_in": "r²SCAN+rVV10", "starting_structure": "a calculated one from the Alexandria database"}, "ground_state": {"method": "r²SCAN+rVV10", "program": "our DFT code", "energy_above_hull_meV_per_atom": 98, "magnetic_order": "none"}, "notes_on_the_results": {"notes": ["Part of Sn 5p lies far down, among the s bands, which pull its lower mark down to −10.2 eV, and can pull its centre too, which comes out at −4.40 eV, so neither is given as a value.", "The highest energy at which Ba 5p holds most of the states is −13.00 eV, and the next band begins 1.45 eV above that.", "The remaining notes are on the crystal's structure and ground state.", "The crystal lies 98 meV per atom above another structure of this formula, a measured one (COD 2101314) in space group P2_1/c.", "In r²SCAN+rVV10, a gap as narrow as this crystal's is often half the real one, or less."]}, "run_times": {"this_property": ["Our DFT code, r²SCAN+rVV10 single point with density of states, 2 runs (18 atoms, 4×4×4 k-mesh, 7×7×7 k-mesh for the density of states): 61 to 67 s each on 16 vCPUs (AMD EPYC).", "Of these, the runs added for the analysis of the shells (methods run: r²SCAN+rVV10) used 18 vCPU-minutes.", "Of these, the runs added for the analysis of the band edges (methods run: r²SCAN+rVV10) used 16 vCPU-minutes.", "A calculation may also rest on runs that weren't added for it."]}}